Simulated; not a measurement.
{"material": "ZrRuSi on BAs(001)", "family": "metallic compounds on III–V and II–VI semiconductors", "design": {"semiconductor": "BAs", "face": "(001)", "contact": "ZrRuSi"}, "name": "ZrRuSi on BAs(001)", "semiconductor": "BAs", "semiconductor_face": "(001)", "contact": "ZrRuSi", "contact_structure": "relaxed from COD 1527597", "contact_space_group": "P-62m", "spin": "none, so any magnetic order is left out", "terminating_element": null, "segregated_element": null, "method": "Periodic cells of alternating semiconductor and contact, each with two interfaces and its own orientation of the contact, which takes the strain. The learned potential PET-MAD chose each cell's endings and arrangement. Our DFT code then relaxed all but the semiconductor's middle in r²SCAN (PAW, 480 eV). A barrier joins r²SCAN's Fermi level to the bulk's HSE06 band edges through the electrostatic potential in that middle, with spin–orbit coupling in the valence edge. It and the interface energy are means of the cell's two interfaces. The interface energy is against the bulk semiconductor and the strained contact, whose strain energy is the learned potential's, at the chemical potentials given, which are in the middle of any range that is left free, and against the pure element for any added atoms. That with no reservoir has each cell at the potentials that favour it least, of those that the two crystals allow. A relaxation has settled once its forces are under 0.12 eV/Å and the next step promises under 0.03 eV, or once they are under 0.35 eV/Å and two steps have gained under 0.03 eV.", "check_against_measurements": {"summary": "This method failed its comparison with measurements on such contacts. Against 47 published barriers of cleanly laid contacts on III–V crystals, nearly all pure metals and two on an antimony-covered face, it was 0.30 eV off (root mean square), and 0.19 eV too low on average. The difference between two contacts on one crystal was 0.22 eV off, which is worse than the 0.17 eV of predicting none, though the difference between two semiconductors under one metal did beat that. These compounds, the ordered alloys and interface energies are unchecked. So these values are this method's, and aren't known to be a real contact's.", "properties": {}}, "notes": ["with one cell, the barrier is that of the arrangement found, and another search could give a different one", "arsenic's chemical potential is against its layers as r²SCAN relaxed them, which lie much further apart than in grey arsenic", "every interface is clean and at 0 K; the search lets the outer 3 to 4 Å of each crystal mix, which for a reactive metal can take up most or all of the contact, as that may be only 11 Å thick", "the search is short and can miss the lowest arrangement, and the barriers have no image lowering or band bending", "the k-mesh is shifted to leave out the zone's centre, so states at a band's very edge aren't sampled; a negative barrier means that the Fermi level lies in the band, and its size is rough", "VASP supplied the band edges' small steps from the k-mesh to the true extrema, and the spin–orbit shift"], "caution": "Some of these results are doubtful; see the notes after them.", "electron_barrier_eV": 0.77, "hole_barrier_eV": 0.99, "hse06_band_gap_eV": 1.76, "interface_energy_J_per_m2": 0.83, "interface_energy_with_no_reservoir_J_per_m2": 2.49, "values_are": "means over the cells", "cells_without_a_result": 0, "barrier_standard_error_eV": 0.14, "barrier_standard_error_is": "from the 0.14 eV by which such a contact's cells usually scatter", "chemical_potentials_against_the_elements_eV": {"B": -0.1, "As": -0.1, "Zr": -0.99, "Ru": -0.99, "Si": -0.99}, "cells": [{"contact_face": "(10-11)", "contact_strains_percent": [1.3, -1.4], "area_angstrom2": 45.8, "formula": "As40B35Ru11Si12Zr16", "electron_barrier_eV": 0.77, "hole_barrier_eV": 0.99, "interface_energy_J_per_m2": 0.83, "k_mesh": [4, 4, 1], "largest_force_eV_per_angstrom": 0.088, "relaxation_settled": true, "thickest_mixed_layer_angstrom": 0.0, "contact_atoms": 39, "contact_atoms_over_3.6_angstrom_from_the_semiconductors": 25, "structure_from_the_learned_potential": {"lattice_angstrom": [[-6.769, 0.0, 0.0], [-3.384, -6.769, 0.0], [-1.428, -2.692, 36.998]], "species": ["Zr", "Ru", "Si", "Zr", "Si", "Ru", "Si", "Zr", "Zr", "Zr", "As", "As", "As", "As", "B", "B", "B", "As", "As", "As", "As", "B", "B", "B", "B", "As", "As", "As", "As", "B", "B", "B", "B", "As", "As", "As", "As", "B", "B", "B", "B", "As", "As", "As", "As", "B", "B", "B", "B", "As", "As", "As", "As", "B", "B", "B", "B", "As", "As", "As", "As", "B", "B", "B", "B", "As", "As", "As", "As", "B", "B", "B", "B", "As", "As", "As", "As", "B", "B", "B", "B", "As", "As", "As", "As", "Zr", "Zr", "Zr", "Ru", "Si", "Si", "Zr", "Si", "Ru", "Zr", "Ru", "Zr", "Ru", "Si", "Si", "Zr", "Si", "Ru", "Zr", "Ru", "Zr", "Ru", "Si", "Si", "Zr", "Si", "Ru", "Zr", "Ru"], "cartesian_positions_angstrom": [[-3.718, -6.05, -15.695], [-5.95, -1.914, -15.344], [-1.708, -1.537, -15.02], [-7.923, -4.126, -14.443], [-5.081, -3.952, -14.44], [-5.983, -6.127, -14.038], [-8.509, -6.691, -13.898], [-3.58, -1.992, -13.164], [-7.0, -1.495, -12.691], [-3.663, -5.23, -12.291], [-2.396, 0.001, -11.676], [-8.475, -3.524, -11.512], [-5.166, -3.278, -11.336], [-5.728, -0.106, -10.594], [-3.409, -3.295, -10.212], [-6.831, -3.395, -10.161], [-3.701, -0.007, -10.069], [-3.39, -5.01, -9.006], [-6.819, -5.079, -8.964], [-3.369, -1.68, -8.944], [-6.736, -1.754, -8.934], [-5.101, -5.098, -7.811], [-1.684, -1.65, -7.774], [-8.477, -5.041, -7.769], [-5.055, -1.742, -7.739], [-8.476, -6.767, -6.589], [-5.075, -6.754, -6.577], [-1.689, -3.364, -6.573], [-5.064, -3.413, -6.567], [-6.77, 0.004, -5.38], [-3.394, 0.009, -5.393], [-6.766, -3.393, -5.379], [-3.379, -3.383, -5.372], [-3.379, -5.076, -4.183], [-6.771, -5.078, -4.184], [-6.767, -1.693, -4.189], [-3.388, -1.685, -4.189], [-5.077, -1.692, -2.992], [-1.692, -1.692, -2.992], [-5.077, -5.077, -2.992], [-8.461, -5.077, -2.992], [-5.077, 0.0, -1.795], [-1.692, 0.0, -1.795], [-5.077, -3.384, -1.795], [-8.461, -3.384, -1.795], [-3.384, -3.384, -0.598], [-6.769, -3.384, -0.598], [-6.769, 0.0, -0.598], [-3.384, 0.0, -0.598], [-3.384, -1.692, 0.598], [-6.769, -1.692, 0.598], [-3.384, -5.077, 0.598], [-6.769, -5.077, 0.598], [-8.461, -5.077, 1.795], [-5.077, -5.077, 1.795], [-5.077, -1.692, 1.795], [-1.692, -1.692, 1.795], [-8.461, -3.384, 2.992], [-5.077, -3.384, 2.992], [-5.077, 0.0, 2.992], [-1.692, 0.0, 2.992], [-3.385, 0.008, 4.181], [-6.771, -0.008, 4.18], [-3.386, -3.386, 4.189], [-6.768, -3.387, 4.194], [-6.766, -5.081, 5.396], [-3.382, -5.097, 5.373], [-3.389, -1.673, 5.368], [-6.771, -1.689, 5.389], [-1.714, -1.69, 6.567], [-5.064, -1.679, 6.576], [-5.055, -5.087, 6.582], [-8.475, -5.091, 6.584], [-5.048, -3.369, 7.726], [-1.742, -3.395, 7.726], [-1.684, -0.017, 7.782], [-8.457, -6.767, 7.821], [-6.788, -3.362, 8.788], [-6.726, -6.759, 9.031], [-0.025, -0.036, 9.037], [-3.403, -3.369, 9.026], [-6.614, -4.95, 10.077], [-6.811, -1.828, 10.13], [-3.574, -5.101, 10.279], [-3.247, -1.685, 10.322], [-8.45, -6.716, 11.188], [-8.422, -3.553, 11.512], [-5.074, -3.148, 11.856], [-3.977, -5.72, 12.739], [-6.522, -5.249, 12.763], [-6.561, -1.185, 13.169], [-2.597, -1.001, 13.244], [-3.183, -3.569, 13.769], [-7.373, -3.221, 14.107], [-8.56, -5.824, 14.46], [-4.887, -1.96, 14.797], [-5.177, -4.826, 15.133], [-0.637, -0.651, 15.376], [-3.157, -0.322, 15.797], [-6.591, -2.701, 16.477], [-2.558, -2.901, 16.344], [-3.141, -5.5, 16.816], [-7.375, -4.975, 16.932], [-5.025, -0.841, 17.688], [-4.889, -3.934, 17.916], [-1.642, -0.217, 18.08], [-7.369, -2.831, 18.822], [-3.148, -2.322, 18.959], [-6.615, -5.111, 19.277], [-2.552, -4.908, 19.414], [-6.525, -0.709, 19.976], [-4.012, -0.387, 20.355], [-5.206, -2.979, 20.664], [-4.877, -5.812, 20.895]]}, "structure_relaxed_in_r2scan": {"lattice_angstrom": [[-6.769, 0.0, 0.0], [-3.384, -6.769, 0.0], [-1.37, -2.697, 37.21]], "species": ["Zr", "Ru", "Si", "Zr", "Si", "Ru", "Si", "Zr", "Zr", "Zr", "As", "As", "As", "As", "B", "B", "B", "As", "As", "As", "As", "B", "B", "B", "B", "As", "As", "As", "As", "B", "B", "B", "B", "As", "As", "As", "As", "B", "B", "B", "B", "As", "As", "As", "As", "B", "B", "B", "B", "As", "As", "As", "As", "B", "B", "B", "B", "As", "As", "As", "As", "B", "B", "B", "B", "As", "As", "As", "As", "B", "B", "B", "B", "As", "As", "As", "As", "B", "B", "B", "B", "As", "As", "As", "As", "Zr", "Zr", "Zr", "Ru", "Si", "Si", "Zr", "Si", "Ru", "Zr", "Ru", "Zr", "Ru", "Si", "Si", "Zr", "Si", "Ru", "Zr", "Ru", "Zr", "Ru", "Si", "Si", "Zr", "Si", "Ru", "Zr", "Ru"], "cartesian_positions_angstrom": [[-3.774, -6.098, -15.85], [-6.023, -1.934, -15.494], [-1.773, -1.562, -15.139], [-7.987, -4.135, -14.585], [-5.166, -3.963, -14.58], [-6.022, -6.155, -14.163], [-8.565, -6.72, -14.054], [-3.654, -1.996, -13.289], [-7.079, -1.464, -12.831], [-3.753, -5.288, -12.539], [-2.463, -0.016, -11.77], [-8.517, -3.566, -11.579], [-5.189, -3.289, -11.385], [-5.791, -0.045, -10.602], [-3.425, -3.318, -10.256], [-6.861, -3.434, -10.227], [-3.733, -0.0, -10.134], [-3.358, -5.003, -9.016], [-6.813, -5.087, -8.991], [-3.391, -1.683, -8.991], [-6.764, -1.77, -8.996], [-5.088, -5.107, -7.831], [-1.701, -1.652, -7.801], [-8.468, -5.036, -7.769], [-5.079, -1.746, -7.783], [-8.479, -6.774, -6.608], [-5.078, -6.762, -6.595], [-1.683, -3.36, -6.584], [-5.066, -3.413, -6.593], [-6.772, 0.001, -5.391], [-3.396, 0.001, -5.403], [-6.762, -3.388, -5.388], [-3.381, -3.384, -5.387], [-3.379, -5.077, -4.192], [-6.773, -5.081, -4.194], [-6.765, -1.692, -4.193], [-3.387, -1.69, -4.194], [-5.077, -1.692, -2.992], [-1.692, -1.692, -2.992], [-5.077, -5.077, -2.992], [-8.461, -5.077, -2.992], [-5.077, 0.0, -1.795], [-1.692, 0.0, -1.795], [-5.077, -3.384, -1.795], [-8.461, -3.384, -1.795], [-3.384, -3.384, -0.598], [-6.769, -3.384, -0.598], [-6.769, 0.0, -0.598], [-3.384, 0.0, -0.598], [-3.384, -1.692, 0.598], [-6.769, -1.692, 0.598], [-3.384, -5.077, 0.598], [-6.769, -5.077, 0.598], [-8.461, -5.077, 1.795], [-5.077, -5.077, 1.795], [-5.077, -1.692, 1.795], [-1.692, -1.692, 1.795], [-8.461, -3.384, 2.992], [-5.077, -3.384, 2.992], [-5.077, 0.0, 2.992], [-1.692, 0.0, 2.992], [-3.384, 0.011, 4.185], [-6.768, -0.008, 4.186], [-3.386, -3.385, 4.194], [-6.768, -3.383, 4.202], [-6.766, -5.078, 5.406], [-3.378, -5.097, 5.382], [-3.391, -1.672, 5.374], [-6.774, -1.687, 5.404], [-1.724, -1.69, 6.581], [-5.061, -1.672, 6.591], [-5.05, -5.082, 6.593], [-8.474, -5.088, 6.6], [-5.034, -3.365, 7.749], [-1.727, -3.388, 7.756], [-1.701, -0.013, 7.801], [-8.463, -6.767, 7.851], [-6.757, -3.345, 8.807], [-6.721, -6.761, 9.066], [-0.062, -0.036, 9.044], [-3.391, -3.372, 9.066], [-6.626, -4.928, 10.11], [-6.864, -1.828, 10.163], [-3.658, -5.089, 10.274], [-3.258, -1.673, 10.373], [-8.505, -6.699, 11.176], [-8.466, -3.562, 11.613], [-5.098, -3.08, 11.983], [-3.962, -5.672, 12.751], [-6.519, -5.258, 12.807], [-6.532, -1.112, 13.209], [-2.603, -0.988, 13.288], [-3.194, -3.557, 13.842], [-7.369, -3.18, 14.088], [-8.547, -5.788, 14.53], [-4.885, -1.934, 14.854], [-5.202, -4.802, 15.198], [-0.629, -0.64, 15.409], [-3.149, -0.307, 15.855], [-6.634, -2.668, 16.537], [-2.599, -2.899, 16.409], [-3.155, -5.504, 16.866], [-7.386, -4.982, 16.992], [-5.022, -0.823, 17.767], [-4.914, -3.928, 17.933], [-1.624, -0.25, 18.151], [-7.385, -2.835, 18.874], [-3.151, -2.345, 19.033], [-6.635, -5.138, 19.341], [-2.598, -4.931, 19.482], [-6.519, -0.747, 20.069], [-3.995, -0.413, 20.425], [-5.194, -3.022, 20.725], [-4.87, -5.86, 21.019]]}}], "notes_on_the_results": {"notes": ["in cell 1 the two interfaces together are rich in the semiconductor's anions, as the search could choose among a face's endings and add atoms; a real contact with fewer to draw on could have another barrier", "the search could add or remove atoms at the chemical potentials given, as if from a reservoir, and the interface energy includes what that gained; had the two crystals been their only source, with pure elements left over, the same cells would give 2.49 J/m², or less if those elements reacted in turn"]}, "run_times": ["structure search with the learned potential PET-MAD (114 atoms): 762 s on 16 vCPUs (AMD EPYC).", "r²SCAN relaxation in our DFT code (114 atoms): 188 s on 16 vCPUs (AMD EPYC).", "r²SCAN single point in our DFT code (114 atoms): 253 s on 16 vCPUs (AMD EPYC)."]}